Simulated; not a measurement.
{"molecule": "SiF2(NCO)", "what": "The cross section and rate for the ionisation of difluoro(isocyanato)silicon by electrons, with its polarisability, in the gas", "formula": "CF2NOSi", "ligands": {"NCO": "isocyanato"}, "about": "Each species is calculated as one molecule in vacuum, in its lowest form found. Molecules are chosen to fill series, and some have never been made.", "series": ["The ions of Si(NCO)X2, in the gas", "The ions of SiF2X, in the gas", "The ions of SiFₙ(NCO), in the gas", "The ions of SiF₃₋ₙ(NCO)ₙ, in the gas"], "method": {"structure": "The lowest form found of the neutral, a doublet, from starts that the learned potential OrbMol-v2 proposed. It was relaxed in ωB97X-D3(BJ), in PySCF.", "cross_section": "The binary-encounter-Bethe (BEB) model of Kim and Rudd (Phys. Rev. A 50, 3954), a formula with no fitted constant, on the binding and kinetic energies of Hartree–Fock orbitals from PySCF 2.15.1. Those are in def2-TZVP. The level with the largest share (95%) of the orbital that ωB97X-D3(BJ)'s ion lacks is moved to ωB97M-V's vertical ionisation energy, as is any that lies above that, and the others keep Hartree–Fock's energies, which are often too deep. The rates depend strongly on those levels, so they're rougher than the peak. It's the total over all the ions that a collision gives, but leaves out excitation followed by autoionisation. Orbitals of like energies are listed together. Atoms beyond Ne have that basis uncontracted, and SBKJC core potentials, after Huo and Kim (Chem. Phys. Lett. 319, 576). Ionisation from those cores is left out.", "on_G₀W₀'s_levels": "The same sum, on ωB97X-D3(BJ)'s orbitals in that basis, with their binding energies from PySCF's G₀W₀ (density-fitted, by analytic continuation), and with no level moved. Each estimates a band of the photoelectron spectrum, without spin–orbit coupling, though beyond about 20 eV a real band often breaks up into satellites. Levels that DFT puts deeper than 40 eV only keep DFT's energies, and are marked so. A level's make-up is Löwdin's, in the free atoms' orbitals. Each spin has levels of its own, which only roughly stand for the ion's multiplets.", "dipole_and_polarisability": "ωB97M-V without its VV10 term, in PySCF, with all electrons in x2c-TZVPPall and diffuse functions. The polarisability is the electronic part alone, from the dipole in small static fields."}, "checks_against_measurements": ["On 13 measured peak cross sections of main-group molecules (etchants, CO2 and halides of Si, Ga, Ge and Sn), BEB on Hartree–Fock's levels is off by a mean of 1.54 Å² (20.6%), and it misses the limits that were set beforehand (20% in values, 50% in their differences, and 85% of those with the right sign). Its mean signed error is -9.8%, and its largest is 3.71 Å². Its differences between related molecules are 38% off, and 10 of the 11 that are clearly not zero have the right sign. On those 13, BEB on G₀W₀'s levels is off by 22.7%, and misses the limits too. On 7 more (alcohols, oxides of nitrogen and C2H2), which are too few to judge, the two are off by 12.5% and 20.6%, or 16.1% and 19.5% with a rough value for SiMe4.", "The rates, and the cross sections away from the peak, aren't checked.", "On 240 measured photoelectron bands up to 20 eV, of 50 small closed-shell molecules with no metal (matched in order), G₀W₀ is off by a mean of 0.24 eV (1.6%) and at most 1.0 eV, which passes the limit of 3% that was set beforehand. On 58 measured first bands of closed shells, many with heavy atoms, G₀W₀ is off by a mean of 0.15 eV (1.3%) and at most 0.5 eV, which passes the limit of 3% that was set beforehand. Radicals' aren't checked.", "On 16 measured polarisabilities (of hydrides, halides, three metallocenes and OsO4), ωB97M-V is off by a mean of 0.31 Å³ (3.6%), which passes the limit of 6% that was set beforehand, as do its trends. It had no case like this one, so this counts as unchecked."], "vertical_ionisation_energy_eV": {"ωB97M-V": 9.65, "PBE0-D3(BJ)": 9.85, "r²SCAN-D4": 9.77, "B2GP-PLYP-D3(BJ)": 9.77, "CCSD(T)": 9.77}, "Hartree–Fock_orbitals_[binding_eV,kinetic_eV,electrons]": [[11.0, 33.4, 1, "moved to the ionisation energy"], [13.2, 51.8, 2], [13.5, 50.0, 1], [14.1, 47.6, 1], [18.0, 82.8, 2], [18.2, 73.8, 1], [18.4, 58.1, 3], [18.4, 63.3, 1], [18.7, 71.5, 3], [19.0, 75.4, 1], [19.7, 75.1, 2], [20.3, 68.4, 2], [20.3, 79.2, 1], [21.1, 71.9, 2], [23.3, 51.3, 1], [23.8, 49.9, 1], [34.9, 58.6, 2], [40.7, 75.4, 2], [44.0, 102.5, 4], [311.2, 436.0, 2], [424.7, 601.7, 2], [561.6, 794.4, 2], [716.1, 1013.4, 4]], "BEB_cross_section_Å²": {"10 eV": 0.0242, "12 eV": 0.169, "15 eV": 0.516, "20 eV": 1.4, "30 eV": 3.86, "50 eV": 6.49, "70 eV": 7.53, "100 eV": 7.9, "200 eV": 6.99, "500 eV": 4.48, "1000 eV": 2.82}, "its_peak": {"eV": 102, "Å²": 7.9}, "BEB_rate_coefficient_for_Maxwellian_electrons_m³_per_s": {"kT = 2 eV": {"value": 9.3e-17, "with_the_methods'_highest_and_lowest_ionisation_energies": [8.4e-17, 9.3e-17]}, "kT = 3 eV": {"value": 7.9e-16, "with_the_methods'_highest_and_lowest_ionisation_energies": [7.4e-16, 7.9e-16]}, "kT = 5 eV": {"value": 5.9e-15, "with_the_methods'_highest_and_lowest_ionisation_energies": [5.7e-15, 5.9e-15]}, "kT = 10 eV": {"value": 3.8e-14, "with_the_methods'_highest_and_lowest_ionisation_energies": [3.8e-14, 3.8e-14]}}, "on_G₀W₀'s_levels": {"G₀W₀_levels_[binding_eV,kinetic_eV,electrons,make-up]": [[10.1, 36.5, 1, "33% Si 3s, 30% Si 3p"], [12.3, 56.0, 2, "55% N 2p, 37% O 2p"], [12.6, 53.2, 1, "54% N 2p, 36% O 2p"], [13.0, 52.6, 1, "46% N 2p, 34% O 2p"], [16.0, 85.8, 3, "96% F 2p"], [16.4, 81.1, 3, "87% F 2p"], [16.9, 55.8, 1, "33% O 2p, 29% C 2p"], [17.0, 50.2, 3, "32% O 2p, 30% C 2p"], [17.0, 72.5, 2, "79% F 2p"], [18.0, 73.6, 2, "76% F 2p"], [18.1, 69.7, 2, "50% O 2p"], [18.9, 72.9, 2, "52% F 2p"], [21.2, 48.6, 2, "44% N 2p"], [29.9, 60.2, 2, "46% N 2s, 26% C 2p"], [34.9, 76.6, 2, "55% O 2s"], [37.8, 103.7, 3, "87% F 2s"], [38.3, 99.8, 1, "84% F 2s"], [284.3, 435.2, 2, "99% C 1s", "DFT's"], [393.3, 601.2, 2, "99% N 1s", "DFT's"], [525.0, 793.7, 2, "100% O 1s", "DFT's"], [674.3, 1012.9, 4, "100% F 1s", "DFT's"]], "BEB_cross_section_Å²": {"12 eV": 0.116, "15 eV": 0.563, "20 eV": 1.9, "30 eV": 4.76, "50 eV": 7.69, "70 eV": 8.78, "100 eV": 9.11, "200 eV": 7.96, "500 eV": 5.05, "1000 eV": 3.17}, "its_peak": {"eV": 98, "Å²": 9.11}, "BEB_rate_coefficient_for_Maxwellian_electrons_m³_per_s": {"kT = 2 eV": 9.1e-17, "kT = 3 eV": 8.9e-16, "kT = 5 eV": 7.2e-15, "kT = 10 eV": 4.6e-14}, "agreement": "Its first level, at 10.10 eV, is 5% above ωB97M-V's vertical ionisation energy. Its peak is 15% above that on Hartree–Fock's levels, and its rate at kT = 3 eV is 13% above theirs."}, "in_ωB97M-V": {"dipole_moment_D": 1.02, "mean_polarisability_Å³": 7.13}, "atoms_in_ωB97X-D3(BJ)_Å": "Si 0.000 0.000 0.000; F 0.701 -0.416 -1.366; F -1.570 -0.114 -0.226; O 1.354 3.232 1.745; C 0.879 2.427 1.057; N 0.372 1.632 0.308", "run_times": ["ωB97X-D3(BJ) relaxations of a neutral species, with its vibrations, and its single points in four functionals and with spin–orbit coupling, and its ions at that structure, its Hartree–Fock orbitals and its dipole in small fields, in PySCF (6 atoms): 713 s on 4 vCPUs (Intel Xeon).", "ωB97X-D3(BJ) single points of a neutral and its cation, with the neutral's Hartree–Fock orbitals and G0W0 levels, in PySCF (6 atoms): 93 s on 4 vCPUs (AMD EPYC)."]}